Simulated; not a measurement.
{"material": "amorphous La₄₇Hf₃₀Al₂₃ oxide", "nominal_atomic_percent": {"Al": 8.68, "Hf": 11.32, "La": 17.74, "O": 62.26}, "how_its_cells_were_made": "The learned potential PET-MAD-S 1.6 cooled 6 melts of about 98 atoms (starting temperature 4300 to 4500 K) at 95 to 99 K/ps, with its pressure corrected to DFT's, to 45% of their starting temperature, and then to 300 K in a few ps. VASP, in r²SCAN+rVV10 without spin, then relaxed each glass's atoms and volume at 0 K. Springs kept the hot anions from pairing. So fast a quench leaves more disorder than a real glass has, and the composition may really crystallise or unmix.", "cell": "Number 5 of 6. One cell's values scatter about the glass's.", "atoms_in_the_cell": {"Al": 9, "Hf": 11, "La": 17, "O": 61}, "structure": {"method": "A learned potential's quench, last relaxed in r²SCAN+rVV10 by our DFT code.", "cubic_cell_side_angstrom": 11.188, "positions_angstrom": {"Al": [[4.87, 7.44, 10.1], [1.59, 5.93, 1.88], [3.91, 3.98, 1.32], [10.44, 4.59, 0.78], [8.8, 2.36, 3.89], [6.29, 4.26, 3.45], [8.48, 4.94, 5.64], [2.99, 1.27, 0.83], [1.53, 9.97, 7.46]], "Hf": [[4.36, 10.94, 9.09], [7.14, 1.2, 9.24], [1.07, 2.91, 3.15], [6.78, 7.3, 4.32], [7.82, 10.23, 3.46], [3.52, 4.63, 4.59], [10.01, 10.34, 8.93], [2.04, 5.72, 10.06], [4.24, 7.19, 2.18], [4.66, 10.32, 3.05], [10.13, 8.37, 5.99]], "La": [[7.51, 10.81, 6.5], [10.66, 1.54, 6.2], [10.22, 7.09, 9.87], [9.5, 3.31, 9.18], [7.24, 9.59, 11.1], [7.24, 5.42, 11.14], [3.46, 1.2, 5.97], [1.75, 2.17, 9.22], [7.42, 7.02, 7.93], [5.09, 4.08, 7.88], [1.85, 9.23, 11.09], [1.19, 5.11, 6.78], [10.02, 8.2, 1.88], [10.26, 0.9, 0.86], [1.06, 10.3, 3.83], [3.76, 8.25, 5.87], [6.25, 1.81, 1.14]], "O": [[5.66, 0.39, 10.47], [5.12, 8.33, 3.64], [5.99, 7.67, 6.12], [9.4, 3.26, 0.37], [7.94, 10.38, 8.9], [1.39, 4.27, 4.62], [7.72, 7.53, 10.29], [5.19, 5.88, 3.55], [10.75, 0.93, 9.65], [8.77, 5.41, 9.21], [4.05, 0.79, 2.12], [3.69, 1.6, 8.33], [0.18, 3.19, 7.7], [1.39, 1.77, 1.37], [2.86, 0.18, 10.57], [2.54, 6.61, 3.18], [1.06, 8.83, 6.17], [6.43, 10.67, 2.02], [3.04, 5.46, 0.87], [0.74, 9.56, 8.95], [9.41, 6.02, 0.85], [3.06, 3.61, 2.8], [3.59, 9.07, 1.74], [3.27, 10.29, 4.55], [6.04, 10.73, 4.57], [3.22, 3.45, 6.28], [5.52, 6.06, 9.17], [0.41, 4.66, 2.11], [9.57, 6.35, 6.0], [5.22, 3.55, 4.68], [7.19, 4.92, 6.87], [10.63, 8.64, 4.02], [3.27, 6.06, 6.02], [8.08, 0.93, 11.01], [6.72, 3.12, 9.65], [9.11, 10.45, 2.04], [8.2, 8.85, 5.22], [5.8, 0.47, 7.78], [1.41, 0.53, 7.15], [9.87, 9.41, 10.74], [7.58, 5.42, 4.14], [0.62, 9.98, 1.67], [5.44, 7.11, 0.58], [3.31, 9.89, 7.6], [0.89, 7.07, 0.7], [3.8, 2.69, 0.17], [5.25, 9.07, 9.58], [3.13, 7.42, 10.15], [8.54, 1.57, 7.78], [10.04, 10.45, 6.76], [1.4, 1.4, 4.51], [2.83, 4.41, 8.88], [8.65, 0.67, 4.55], [0.35, 4.6, 10.54], [5.65, 4.17, 1.65], [9.52, 8.29, 7.98], [0.94, 6.52, 8.64], [9.22, 3.39, 5.28], [7.39, 2.86, 3.02], [10.34, 2.21, 3.02], [7.72, 8.24, 2.76]]}}, "density": {"method": "The volume that VASP's r²SCAN+rVV10 gave after the learned potential's quench.", "known_error": "It was 4% from the measured density (root mean square) in 45 oxide glasses and dense films.", "g_per_cm3": 6.57}, "thermal_conductivity": {"method": "Calculated by the harmonic theory of Allen and Feldman, in r²SCAN+rVV10 without spin, by our plane-wave PAW DFT code. That relaxed the cell's atoms again at its volume, to 0.003 eV/Å, and found its force constants by perturbation theory, at 500 eV and Γ. They were interpolated to 4×4×4 wavevectors, with the long-ranged forces of the Born charges. A mode's diffusivity sums its couplings to the others by the heat flux, and we gave that sum's delta function a Gaussian's standard deviation of 1 meV, which is four spacings of the lower half of the modes. The modes have Bose–Einstein statistics, and the structure is frozen at every temperature. Anharmonicity, the long free paths of sound waves, any electrons' heat and a film's interfaces are left out.", "known_error": "It usually reads low, and it failed its check on films. For about 55 bulk oxide glasses at room temperature, it gave a median 0.8 of the measured value, and 0.65 to 1.1 for eight in ten. About a quarter of those were measured as diffusivities, which we multiplied by our own heat capacities. For 19 oxide and nitride films the median was 0.8 too, but that range was 0.5 to 1.6, and it predicted the changes between one laboratory's films no better than assuming none. In–Zn and In–Ga–Zn oxides read 0.45 to 0.75, and no oxide of Hf or Zr could be checked. Other temperatures are nearly unchecked, and the cold values can be much lower still, as Si₃N₄'s was at 100 K.", "at_300_k_w_per_m_k": 0.736, "along_x_y_and_z_at_300_k_w_per_m_k": [0.773, 0.72, 0.716], "by_temperature_w_per_m_k": {"100 K": 0.381, "150 K": 0.518, "200 K": 0.617, "250 K": 0.687, "300 K": 0.736, "400 K": 0.796, "500 K": 0.829, "600 K": 0.849}}, "dielectric_response": {"method": "Perturbation theory in r²SCAN+rVV10 by our DFT code, on a shifted 2×2×2 mesh, with the ions' part from the harmonic modes at Γ. One soft mode can dominate that part in a cell.", "known_error": "These weren't themselves checked against measurements. In 356 oxide cells both constants were a median 2% above those of a method in VASP, whose static constant erred by about 25% against measured oxides. That one was 1.6 to 1.8 times too high for five of nine films with much La or Zr, and only 0.4 to 0.6 of the four highest measured constants, those of Nb₂O₅, SrTa₂O₆, LaLuO₃ and a bismuth borate.", "electronic_dielectric_constant": 3.93, "static_dielectric_constant": 20.4, "mean_born_charges_e": {"Al": 2.79, "Hf": 4.68, "La": 4.12, "O": -2.4}}, "run_times": ["r²SCAN+rVV10 relaxation, perturbation theory with a field and Allen–Feldman sums in our DFT code (98 atoms): 677 s on 16 vCPUs (AMD EPYC)."]}